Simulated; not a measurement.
{"formula": "Sm2CoScO6", "space_group": "P2_1/c", "property": "doping limits", "method": {"name": "r²SCAN supercells of the charged native defects, at one k-point, corrected for their size, and set against HSE06's band edges", "program": "VASP 6.6.1, with our DFT code for the band edges and the permittivity, and pydefect 0.10.1 for the correction", "known_error": "Where two crystals' limits differed by 0.75 eV or more, the one with the lower value had reached the higher measured carrier density in 26 of 26 p-type pairs, mostly against three oxides, and 36 of 47 n-type ones, and in wide gaps the limits can be too hopeful by 0.7 eV or more."}, "notes": ["A limit is the Fermi level at which the first of these native defects costs nothing, and says nothing of whether a dopant dissolves or is shallow.", "The remaining notes are on the crystal's structure and ground state.", "Sm is calculated as trivalent, with its 4f electrons held in the core, so their moment and levels are left out. Its PAW file is pslibrary's, regenerated with an added f projector that was set by agreement with VASP.", "Sm's empty 4f level may really lie below the conduction band, and narrow the gap.", "The gap in r²SCAN is usually too narrow, unless a real 4f level lies inside it."], "caution": "Some of these results are doubtful; see the notes after them.", "structure": {"cell": {"a": 5.378, "b": 5.567, "c": 9.348, "beta": 124.58}, "sites": [["Sm", "4e", 0.2346, 0.0569, 0.7495], ["Co", "2a", 0, 0, 0], ["Sc", "2d", 0.5, 0, 0.5], ["O", "4e", 0.143, 0.2135, 0.4504], ["O", "4e", 0.2396, 0.6965, 0.4523], ["O", "4e", 0.3322, 0.0264, 0.2398]], "relaxed_in": "r²SCAN", "starting_structure": "a calculated one from the Alexandria database"}, "values": {"host_band_gap_eV": 4.3, "p_type_limit_above_valence_band_eV": 0.2, "n_type_limit_below_conduction_band_eV": 1.35, "growth_for_these_limits": "the best for each doping", "are_only_lower_bounds": true}, "ground_state": {"method": "r²SCAN", "program": "our DFT code", "energy_above_hull_meV_per_atom": 9, "magnetic_order_without_4f_moments": "none"}, "notes_on_the_results": {"notes": ["The limits are from vacancies of Sm, Co, Sc and O; interstitial Sm, Co, Sc and O; the antisites O on Sm, O on Co, O on Sc, Sm on O, Co on O and Sc on O. Net charges are in brackets, with any spin. With its electrons paired, each is taken at its usual charges, or, if it has none, at growing charges of both signs, up to one that is too great for it, and beyond 4 only as far as its ions' full charges lead. Unpaired electrons are tried where one of those states has a level for them. A listed state needn't be the defect's stable one anywhere in the gap, and at a high charge may include carriers that the host traps beside it. High spins are tried on an added Co atom, but seldom on those around a defect. The supercell has 80 atoms, and its images lie 10.8 Å apart. There, at one mean-value k-point, away from Γ, VASP relaxed 161 defect structures with PBEsol, and then, with r²SCAN, each defect's best at each charge that it held. A relaxation stops, often at its first step in the second functional, once it is predicted to gain under 4 meV more in the first or 8 meV in the second, and that gain is counted. One that runs out of steps may have up to 50 meV left. The size correction (after Kumagai and Oba) uses a static permittivity of 17.7 to 19.8 by axis.", "Aligned by the mean electrostatic potential, HSE06's valence-band top lies 1.56 eV below r²SCAN's, and its conduction-band bottom 0.74 eV above r²SCAN's, whose gap is 2.01 eV with the supercell's settings. The 4f electrons of Sm are held in the core, so any band edge, level or trapping that they would bring is left out. HSE06 may make the gap of a non-magnetic compound of Co far too wide, as it does that of pyrite, FeS₂, by over 1 eV, and the limits then too deep. The chemical potentials are bounded by the crystal's competing phases, calculated in our DFT code with r²SCAN at 0 K, and by O₂ at 1000 K and 1 bar, with free energies from CODATA and the NIST-JANAF tables. Any lower form of its own formula is ignored. These energies put the crystal 9 meV per atom above its competing phases of other formulas, which is within the functional's error, so it is taken as level with them, which narrows the chemical potentials' range or fixes them.", "p-type limit: 0.20 eV, counted from the valence-band top into the gap. With the Fermi level there, the O vacancy (2+) costs nothing. By HSE06's edges that is too near the edge to tell whether p-type doping is hindered. This is with chemical potentials, counted from the elements at 0 K, of −7.67 eV for Sm, −1.89 eV for Co, −8.15 eV for Sc and −1.10 eV for O, in equilibrium with O₂ gas at 1000 K and 1 bar, solid SmCoO₃ from the Materials Project, solid SmScO₃ from the Materials Project and solid Sm₂O₃ from the Materials Project.", "In that growth, with the Fermi level at the valence-band top, the formation energies, in the order in which the donors would pin it, are −0.40 eV for the O vacancy (2+), 0.24 eV for interstitial Co (3+, spin 1), 0.76 eV for Co on O (4+, spin 1/2), 1.91 eV for interstitial Sc (3+), 2.06 eV for Co on O (3+, spin 2), 1.42 eV for interstitial Co (2+, spin 3/2), 3.79 eV for Sc on O (5+), 4.11 eV for Sm on O (5+), 1.90 eV for interstitial Sc (2+, spin 3/2), 4.09 eV for Sc on O (4+, spin 1/2), 4.58 eV for Sm on O (4+, spin 1/2), 3.94 eV for interstitial Sm (3+), 1.35 eV for the O vacancy (+, spin 1/2), 5.86 eV for Sc on O (3+), 4.06 eV for Co on O (2+, spin 5/2), 6.58 eV for Sm on O (3+), 5.40 eV for Sc on O (2+, spin 3/2), 6.19 eV for interstitial Sm (2+, spin 3/2), 7.37 eV for Sm on O (2+, spin 3/2), 6.65 eV for Co on O (+, spin 1), 9.56 eV for Sc on O (+) and 10.34 eV for Sm on O (+, spin 2). Where a defect costs more at a greater charge, by these energies it never takes that charge with the Fermi level in the gap. Around the O vacancy (2+), its nearest Co (at first 1.92 Å away) moves about 0.15 Å outwards, its nearest Sc (at first 2.06 Å away) moves about 0.15 Å outwards, and its nearest Sm (at first 2.32 Å away) moves about 0.2 Å outwards.", "n-type limit: 1.35 eV, counted from the conduction-band bottom into the gap. With the Fermi level there, the Sc vacancy (3−) costs nothing. This is with chemical potentials, counted from the elements at 0 K, of −6.15 eV for Sm, −0.37 eV for Co, −6.63 eV for Sc and −2.11 eV for O, in equilibrium with solid SmCoO₃ from the Materials Project, solid SmScO₃ from the Materials Project, solid Sm₂O₃ from the Materials Project and solid Co₃O₄ from the Materials Project.", "In that growth, with the Fermi level at the conduction-band bottom, the formation energies, in the order in which the acceptors would pin it, are −4.04 eV for the Sc vacancy (3−), −2.71 eV for the Sm vacancy (3−), −1.91 eV for the Co vacancy (3−), −2.05 eV for O on Sm (5−), −0.43 eV for O on Sc (3−), 0.63 eV for O on Sc (5−), 0.84 eV for O on Sc (4−, spin 1/2), 1.16 eV for O on Co (4−, spin 1/2), 1.14 eV for O on Sm (3−), 1.82 eV for O on Co (3−), 3.34 eV for O on Co (5−), 1.34 eV for interstitial O (2−), 5.06 eV for Co on O (2−, spin 5/2), 2.62 eV for interstitial O (−, spin 1/2), 6.08 eV for Co on O (−, spin 2) and 7.38 eV for O on Co (−). Where a defect costs more at a greater charge, by these energies it never takes that charge with the Fermi level in the gap. For Sc on O (−) there is only a rough estimate from PBEsol, by which it would pin the Fermi level later. Around the Sc vacancy (3−), its 6 nearest O (at first 2.07 Å away) move about 0.05 Å outwards.", "O on Sm (+), O on Co (+), O on Sc (+), Co on O (5+), the Sm vacancy (2−), the Sc vacancy (2−), O on Sm (−), O on Sm (2−), O on Co (2−), O on Sc (−) and O on Sc (2−) are left out, since each doesn't hold that charge here, and takes electrons from the valence band or from distant atoms. Sm on O (−), Co on O (3−), Sc on O (3−) and Sc on O (2−) are left out, since each doesn't hold that charge here, and gives electrons to the conduction band or to distant atoms. Whether a defect holds a charge was tested only in PBEsol or r²SCAN, so a state that is left out might be held with the Fermi level between r²SCAN's band edge and HSE06's. The p-type limit lies beyond r²SCAN's own band edge, so such a state could pin the Fermi level sooner. Co on Sm and Co on Sc weren't calculated, being neutral at the ions' usual charges. But such an added ion may take another charge, so a limit may be too hopeful. One of the runs for each of Sm on O (+, spin 2), O on Co (3−) and Sc on O (3−) gave no usable energy, so a cheaper form may have been missed.", "A self-trapped hole in the perfect crystal, which isn't counted here, costs nothing with the Fermi level 0.42 eV above the valence-band top, so by this method it pins the Fermi level there first.", "A separate study of Co on Sc found a state at a charge of −1 that isn't counted here. In the same growth it would put the n-type limit at 2.07 eV, so the one that is given may be too hopeful."]}, "run_times": {"this_property": ["Our DFT code, r²SCAN single point (20 atoms, 36 k-points): 12 s on 4 vCPUs (Intel Xeon).", "Our DFT code, HSE06 single point with band energies (20 atoms, 54 k-points, bands at 3 k-points): 1.9 min on 16 vCPUs (AMD EPYC).", "Our DFT code, r²SCAN single point with band energies (20 atoms, 90 k-points, bands at 4 k-points): 24 s on 4 vCPUs (Intel Xeon).", "Our DFT code, r²SCAN DFPT Γ-point phonons, permittivity and Born charges with their ground state (20 atoms, 72 k-points, 288-point k-mesh for the field's response in a reduced basis): 17 min on 16 vCPUs (Intel Xeon).", "pydefect, finite-size charge corrections, 212 runs: 1 to 4 s each on 4 vCPUs, summing to 8.0 min.", "Its runs, timed or not, include those on the perfect crystal, and any on an element, but not those behind its hull of competing phases."]}}